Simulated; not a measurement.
{"formula": "AgSb2F12", "space_group": "P-1", "property": "surface energy and band edges", "of": {"face": "(1 0 1)", "termination": "2 F, with F at 0.86 Å beneath it as cut"}, "method": {"name": "r²SCAN+rVV10 on a slab, with HSE06 for the band edges that are marked so", "program": "dft", "known_error": "Magnets with a gap are untested, and on ten faces of other crystals ionisation energies were on average 0.8 eV too low in r²SCAN and 0.4 eV off in HSE06, and up to 1.7 and 1.1 too low."}, "notes": ["The slab was started in the crystal's magnetic order, and no other was tried at the face.", "Layers, chains or molecules can stay where the learned potential left them, with forces under the limit, so the outer atoms' moves are unsure.", "The moments are sizes, for each element's outermost atoms, however deep those lie. Each is within a sphere whose radius is about 0.4 of its atom's shortest bond, so a change in that bond at the face changes the value by that alone.", "The cut breaks 3.8 Ag–F (2.43 Å) bonds per nm², for the two new faces together.", "The slab's atoms weren't shaken in DFT, so any distortion that orders the orbitals at the face may have been missed. In our tests with a U on six faces whose ions have a choice of orbitals, shaking lowered two surface energies, by 12 and 23%.", "The slab is bare and stoichiometric. A learned potential (PET-OMat) chose its cut and starting positions, from which r²SCAN+rVV10 relaxed it, with its middle held. A reconstruction may have been missed.", "The values leave out spin–orbit coupling.", "The remaining notes are on the crystal's structure and ground state.", "Without a U, the gap in r²SCAN+rVV10 of a compound with moments on an open d shell can be several times too narrow.", "r²SCAN+rVV10 can choose the wrong magnetic order, or give one to a crystal that really has none."], "caution": "The crystal's structure or ground state is in some doubt; see the notes after the results.", "values": {"surface_energy_J_per_m2": 0.2, "ionisation_energy_eV": 9.88, "electron_affinity_eV": 8.74, "ionisation_energy_hse06_eV": 11.23, "electron_affinity_hse06_eV": 8.17, "gap_at_face_eV": 1.14, "tensile_surface_stress_averaged_over_directions_N_per_m": 0.2, "outer_atoms_move_out_from_slab_middle_A": {"F": 0.04}, "moment_within_spheres_of_topmost_atoms_μB": {"Ag": 0.6}, "their_moment_within_spheres_in_the_crystal_μB": {"Ag": 0.62}}, "structure": {"cell": {"a": 5.01, "b": 5.343, "c": 8.515, "alpha": 76.81, "beta": 89.74, "gamma": 68.05}, "sites": [["Ag", "1a", 0, 0, 0], ["Sb", "2i", 0.2392, 0.5262, 0.7273], ["F", "2i", 0.1507, 0.2515, 0.2742], ["F", "2i", 0.1736, 0.2762, 0.6274], ["F", "2i", 0.1991, 0.2896, 0.9352], ["F", "2i", 0.3068, 0.7428, 0.8704], ["F", "2i", 0.3091, 0.7527, 0.546], ["F", "2i", 0.3623, 0.6954, 0.2214]], "relaxed_in": "r²SCAN+rVV10", "starting_structure": "a measured one from the Crystallography Open Database", "slab": {"atoms": 150, "thickness_A": 19.5, "surface_cell": {"a": 10.69, "b": 11.25, "gamma": 61.2}}}, "ground_state": {"method": "r²SCAN+rVV10", "program": "dft", "energy_above_hull_meV_per_atom": 0, "magnetic_order": "antiferromagnetic", "kind_of_order_is_decided_in_this_method": false}, "notes_on_the_results": {"notes": ["The remaining notes are on the crystal's structure and ground state.", "Its volume ends 7% smaller than in the measured structure from which it began. The calculation leaves out thermal and zero-point expansion.", "The magnetic order is undecided, since the lowest states are too close to rank with confidence.", "The gap depends on the order: in r²SCAN+rVV10 and on the same k-points, another state, with a net moment of 1.0 μB per formula unit, has a gap that is 0.10 eV narrower."]}, "run_times": {"this_property": ["The learned potential PET-OMat, first guess at the structure, which DFT may not use (30 atoms): 9 s on 4 vCPUs (Intel Xeon).", "The learned potential PET-OMat, screening and relaxations of candidate slabs, 4 runs: from 3.0 min (at most 96 atoms, 1 face) to 15 min (at most 96 atoms, 10 faces) on 16 vCPUs, summing to 31 min.", "r²SCAN+rVV10 relaxation in a fixed cell, 6 runs (spin-polarised, cell with vacuum): from 44 s (60 atoms, 6 k-points, 7 steps) to 4.5 min (150 atoms, 4 k-points, 7 steps) on 16 vCPUs (AMD EPYC), summing to 13 min.", "r²SCAN+rVV10 single point, 12 runs (spin-polarised): from 13 s (30 atoms, 28 k-points) to 3.5 min (150 atoms, 4 k-points, cell with vacuum) on 16 vCPUs, summing to 14 min.", "r²SCAN+rVV10 single point with band energies, 4 runs (spin-polarised): from 15 s (30 atoms, 24 k-points, bands at 1 k-point) to 6.0 min (150 atoms, 6 k-points, bands at 17 k-points, cell with vacuum) on 16 vCPUs (AMD EPYC), summing to 14 min.", "HSE06 single point with band energies (30 atoms, 24 k-points, bands at 6 k-points, spin-polarised): 3.0 min on 16 vCPUs (Intel Xeon).", "HSE06 single point (60 atoms, 6 k-points, spin-polarised, cell with vacuum): 50 min on 16 vCPUs (AMD EPYC).", "HSE06 single point (90 atoms, 4 k-points, spin-polarised, cell with vacuum): 4.1 h on 32 vCPUs (Intel Xeon).", "HSE06 single point, unfinished (90 atoms, 4 k-points, spin-polarised, cell with vacuum): 5.0 h on 32 vCPUs (AMD EPYC).", "Together these used 325 vCPU-hours.", "These runs were for 3 cuts of its faces together."]}}